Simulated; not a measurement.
{"formula": "RbCdAuSe2", "space_group": "Cmme", "property": "Bader charges", "method": {"name": "r²SCAN+rVV10, with Bader's analysis of the density", "program": "our DFT code", "known_error": "In our tests on over 100 crystals, our DFT code's and VASP's mean charges of an element differed by 0.01 e in the median, and by about 0.3 e at most, in perchlorates, where our DFT code's match a calculation with all the electrons."}, "notes": ["A Bader charge is not an oxidation state: in a salt it's usually smaller, and in an alloy it also counts how the atoms share the space.", "Our own script averages the atoms' charges, and gives any maximum of the density on a bond between two like atoms of a non-metal or metalloid to those atoms.", "The values leave out spin–orbit coupling.", "The remaining notes are on the crystal's structure and ground state.", "The gap in r²SCAN+rVV10 is typically 20 to 30% too narrow, by our tests."], "caution": "The crystal's structure or ground state is in some doubt; see the notes after the results.", "values": {"mean_charges_e": {"Rb": 0.83, "Cd": 0.78, "Au": -0.11, "Se": -0.75}, "mean_basin_volumes_Å3": {"Rb": 29.0, "Cd": 19.3, "Au": 27.6, "Se": 33.3}}, "structure": {"cell": {"a": 6.566, "b": 14.191, "c": 6.123}, "sites": [["Rb", "4g", 0, 0.25, 0.2733], ["Cd", "4a", 0.25, 0, 0], ["Au", "4d", 0, 0, 0.5], ["Se", "8m", 0, 0.1196, 0.7842]], "relaxed_in": "r²SCAN+rVV10", "starting_structure": "a calculated one from the Alexandria database"}, "ground_state": {"method": "r²SCAN+rVV10", "program": "our DFT code", "energy_above_hull_meV_per_atom": 0, "magnetic_order": "none"}, "notes_on_the_results": {"notes": ["The remaining notes are on the crystal's structure and ground state.", "The crystal's relaxation moved far from the starting structure.", "The crystal's relaxation began in space group P2/c with 10 atoms in the primitive cell, and ended within 0.03 Å of the higher symmetry of space group Cmme."]}, "run_times": {"this_property": ["Our DFT code, r²SCAN+rVV10 single point with Bader charges (10 atoms, 150 k-points): 16 s on 16 vCPUs (Intel Xeon)."]}}